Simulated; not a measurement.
{"material": "A free film of monoclinic (P2₁/c) Hf0.5Zr0.5O2 with (-111) faces, 6 layers of cations thick, at its crystal's own lattice, bare, doped with 1 × (2 Sm for Hf and 1 O vacancy) in the cell", "series": ["A free film of monoclinic (P2₁/c) Hf0.5Zr0.5O2 with (-111) faces, 6 layers of cations thick, at its crystal's own lattice, bare, doped with 1 × (a dopant's neutral group) in the cell. What changes is the dopant.", "A free film of a compound in the phase monoclinic (P2₁/c) with (-111) faces, 6 layers of cations thick, at its crystal's own lattice, bare, doped with 1 × (2 Sm for the host's cation and 1 O vacancy) in the cell. What changes is the compound.", "A free film of Hf0.5Zr0.5O2, 6 layers of cations thick, with 4 in each, at its crystal's own lattice, doped with 1 × (2 Sm for Hf and 1 O vacancy) in the cell. What changes is the phase and its face."], "method": "Plane-wave PAW DFT in VASP 6.6.1, with static nuclei and a 600 eV cutoff, on a neutral periodic film of Zr12Hf10Sm2O47 with 14 Å of vacuum and a dipole correction. It was cut from the crystal's r²SCAN+rVV10 structure (indexed on a cell of 5.107, 5.209 and 5.268 Å at 90.0°, 99.2° and 90.0°), with a face of 6.726 × 7.295 Å at 63.6°. Hf and Zr fill alternate planes, which cross the film. The 4f shell of Sm is held in the core. Energies are on a 1×2 k-mesh that is shifted off Γ. Levels are on a 2×2 one with Γ, which can miss a band's edge, and so are HSE06's energies, as differences from r²SCAN+rVV10's. One-shot HSE06 is HSE06's energy and levels on r²SCAN+rVV10's orbitals, without self-consistency. There is no vibrational energy, substrate or electrode. The cell has 24 cation sites, 4 in each layer, so the dopants aren't dilute. At each depth the learned potential PET-MAD, with an electrostatic term of ours, searched their sites and surroundings, from the undoped film's r²SCAN+rVV10 structure. The dopants stay in the named layers of cations, or for an anion beside them, and anything that only balances their charge may lie about a layer further. The middle is only 2 layers under a face's, so it isn't the bulk. It is both central layers, which dopants may share, so the sign of the vacuum's step there can depend on which the search took. A dopant may also take a Zr's place, and that Zr then takes a nearby Hf's in its layer. r²SCAN+rVV10 relaxed the lowest few, with every atom free and steps from PET-MAD, and the other functionals' values are single points on the lowest that keeps the phase, or failing that the lowest. For the solution energy the undoped film takes up 2 cations of bixbyite Sm2O3 and gives off 2 cations of monoclinic HfO2. By our own mark, a doped film keeps its phase if the bonds of the half of its cations that lie furthest from the dopants are, as vectors, within 0.16 Å of the undoped film's on average.", "known_errors": ["r²SCAN+rVV10's segregation energies, against 4 estimated from annealed surfaces (Y in ZrO2 and Al2O3, Ca in MgO and Mg in Al2O3): 143% off on average (our mark is 50%), and 3 are too large in size; 4 of 4 have the right sign. This missed our marks. Their trends across dopants, and the solution energies, are unchecked.", "The crystals' ionisation energies in HSE06, one-shot or self-consistent, against 9 from photoemission on oxides and GaN: 7% off on average (our mark is 10%), and 3 are too large in size; the changes between them are 71% off (mark 50%), and 24 of 27 go the right way. This missed our marks.", "A search with twice the effort, from another seed, found a lower form, by over 0.05 eV a cell, in 3 of 35 of the dopants' depths that keep their phase. The largest gain was 1.05 eV a cell, or 70% of their mean solution energy.", "In PBEsol, Quantum ESPRESSO's energies for each area differ from VASP's by 1.1% on average, in 82 of our bare films.", "On average over the 306 of our bare Hf0.5Zr0.5O2 films that had both, one-shot HSE06 differs from self-consistent HSE06 by 0.2% in the energy for each area, +0.05 eV (+0.6%) in the ionisation energy and +0.13 eV (+2.4%) in the gap.", "A dopant's own empty level may be further off. One-shot gaps are wider than self-consistent ones by 10% in TiO2, 32% in CeO2, and within 5% of them in our other compounds that had both.", "A doped film often has several nearly tied forms, and which is lowest can change the vacuum's step by 1 eV, or as much as its whole size."], "doubts": ["Some of these results are doubtful; see the notes after them."], "thickness_at_the_crystal's_density_nm": 1.89, "segregation_energy_eV_per_Sm": {"about": "The film's energy with the dopants there, over that with them in its middle.", "in the top layer": {"r²SCAN+rVV10": -1.265, "r²SCAN": -1.247, "PBEsol": -1.182, "LDA": -1.207, "one-shot HSE06": -1.226, "methods_agree_on_the_sign": "yes"}, "in the second layer": {"r²SCAN+rVV10": -0.53, "r²SCAN": -0.486, "PBEsol": -0.499, "LDA": -0.601, "one-shot HSE06": -0.492, "methods_agree_on_the_sign": "yes"}}, "about_the_edges": "Against the vacuum beside each face. The film's own edges are its last filled and first empty levels, wherever in the film they lie.", "the_undoped_film's_own_edges_eV": {"r²SCAN+rVV10": {"top": {"ionisation_energy": 6.82, "electron_affinity": 2.87}, "bottom": {"ionisation_energy": 6.84, "electron_affinity": 2.89}, "gap": 3.95}, "one-shot HSE06": {"top": {"ionisation_energy": 7.57, "electron_affinity": 2.43}, "bottom": {"ionisation_energy": 7.59, "electron_affinity": 2.44}, "gap": 5.15}}, "about_the_sites": "Coordinations are Hoppe's effective ones, with their weighted bond lengths, and charges are Bader's. A vacancy's place is the undoped film's O site that is left over when the others are paired with the doped film's anions. Those often move so that two or more sites share the vacancy, and another of them, a few Å away, could then as well have been given.", "with_the_dopants": {"in the top layer": {"search": "PET-MAD relaxed 802 starts, of which 1 left the phase, and r²SCAN+rVV10 relaxed 2. Of PET-MAD's starts, 6 came from the forms that like dopants or hosts take. The others ended +0.39 eV from this one.", "r²SCAN+rVV10_change_in_the_bonds_far_from_them_A": 0.01, "that_change_in_each_layer_from_the_top_A": [0.49, 0.08, 0.02, 0.01, 0.01, 0.0], "solution_energy_eV_per_Sm": {"r²SCAN+rVV10": -0.476, "r²SCAN": -0.425, "PBEsol": -0.443, "LDA": -0.541, "one-shot HSE06": -0.446, "methods_agree_on_the_sign": "yes"}, "change_from_the_undoped_film_in_the_top's_vacuum_over_the_bottom's_eV": {"r²SCAN+rVV10": -1.25, "r²SCAN": -1.25, "PBEsol": -1.21, "LDA": -1.21}, "the_film's_own_edges_eV": {"r²SCAN+rVV10": {"top": {"ionisation_energy": 5.57, "electron_affinity": 1.7}, "bottom": {"ionisation_energy": 6.83, "electron_affinity": 2.97}, "gap": 3.87}, "one-shot HSE06": {"top": {"ionisation_energy": 6.32, "electron_affinity": 1.43}, "bottom": {"ionisation_energy": 7.59, "electron_affinity": 2.69}, "gap": 4.89}}, "r²SCAN+rVV10_sites": [{"what": "Sm", "depth_under_the_top_layer_A": -0.27, "coordination": 5.9, "bond_A": 2.332, "bader_charge_e": 2.13}, {"what": "Sm", "depth_under_the_top_layer_A": -0.44, "distances_to_those_before_A": [3.55], "coordination": 5.0, "bond_A": 2.271, "bader_charge_e": 2.12}, {"what": "O vacancy", "depth_under_the_top_layer_A": -1.16, "distances_to_those_before_A": [3.72, 2.06]}]}, "in the second layer": {"search": "PET-MAD relaxed 938 starts, of which 0 left the phase, and r²SCAN+rVV10 relaxed 4. Of PET-MAD's starts, 10 came from the forms that like dopants or hosts take. The others ended +0.39, +0.53 and +0.62 eV from this one.", "r²SCAN+rVV10_change_in_the_bonds_far_from_them_A": 0.07, "that_change_in_each_layer_from_the_top_A": [0.8, 0.54, 0.24, 0.11, 0.06, 0.04], "solution_energy_eV_per_Sm": {"r²SCAN+rVV10": 0.259, "r²SCAN": 0.336, "PBEsol": 0.24, "LDA": 0.065, "one-shot HSE06": 0.288, "methods_agree_on_the_sign": "yes"}, "change_from_the_undoped_film_in_the_top's_vacuum_over_the_bottom's_eV": {"r²SCAN+rVV10": -0.24, "r²SCAN": -0.24, "PBEsol": -0.24, "LDA": -0.24}, "the_film's_own_edges_eV": {"r²SCAN+rVV10": {"top": {"ionisation_energy": 6.56, "electron_affinity": 2.5}, "bottom": {"ionisation_energy": 6.81, "electron_affinity": 2.76}, "gap": 4.06}, "one-shot HSE06": {"top": {"ionisation_energy": 7.31, "electron_affinity": 2.05}, "bottom": {"ionisation_energy": 7.56, "electron_affinity": 2.3}, "gap": 5.26}}, "r²SCAN+rVV10_sites": [{"what": "Sm", "depth_under_the_top_layer_A": 2.95, "coordination": 7.3, "bond_A": 2.346, "bader_charge_e": 2.14}, {"what": "Sm", "depth_under_the_top_layer_A": 3.05, "distances_to_those_before_A": [3.67], "coordination": 7.1, "bond_A": 2.336, "bader_charge_e": 2.14}, {"what": "O vacancy", "depth_under_the_top_layer_A": -0.39, "distances_to_those_before_A": [4.93, 4.57]}]}, "in the middle": {"search": "PET-MAD relaxed 856 starts, of which 9 left the phase, and r²SCAN+rVV10 relaxed 5. Of PET-MAD's starts, 9 came from the forms that like dopants or hosts take. The others ended +0.00, +0.02, +0.08 and +0.22 eV from this one.", "r²SCAN+rVV10_change_in_the_bonds_far_from_them_A": 0.06, "that_change_in_each_layer_from_the_top_A": [0.01, 0.01, 0.08, 0.53, 0.26, 0.18], "solution_energy_eV_per_Sm": {"r²SCAN+rVV10": 0.788, "r²SCAN": 0.821, "PBEsol": 0.739, "LDA": 0.666, "one-shot HSE06": 0.78, "methods_agree_on_the_sign": "yes"}, "change_from_the_undoped_film_in_the_top's_vacuum_over_the_bottom's_eV": {"r²SCAN+rVV10": 0.54, "r²SCAN": 0.54, "PBEsol": 0.48, "LDA": 0.49}, "the_film's_own_edges_eV": {"r²SCAN+rVV10": {"top": {"ionisation_energy": 6.89, "electron_affinity": 3.38}, "bottom": {"ionisation_energy": 6.36, "electron_affinity": 2.85}, "gap": 3.51}, "one-shot HSE06": {"top": {"ionisation_energy": 7.64, "electron_affinity": 3.01}, "bottom": {"ionisation_energy": 7.11, "electron_affinity": 2.48}, "gap": 4.63}}, "r²SCAN+rVV10_sites": [{"what": "Sm", "depth_under_the_top_layer_A": 9.45, "coordination": 6.4, "bond_A": 2.315, "bader_charge_e": 2.14}, {"what": "Sm", "depth_under_the_top_layer_A": 9.32, "distances_to_those_before_A": [3.64], "coordination": 6.8, "bond_A": 2.335, "bader_charge_e": 2.13}, {"what": "O vacancy", "depth_under_the_top_layer_A": 9.76, "distances_to_those_before_A": [1.82, 3.68]}]}}, "r²SCAN+rVV10_structure_with_the_dopants_in_the_top_layer": {"cell_A": [[6.726, 0.0, 0.0], [3.239, 6.537, 0.0], [0.0, 0.0, 32.0]], "fractional_positions": {"O": "0.3359 0.4912 0.7820; 0.8233 0.9704 0.7792; 0.0988 0.1706 0.7725; 0.8091 0.5661 0.7624; 0.4782 0.1696 0.7268; 0.0448 0.6990 0.7186; 0.4369 0.7974 0.7136; 0.7901 0.2335 0.6912; 0.1413 0.3567 0.6789; 0.7076 0.8811 0.6689; 0.3906 0.5237 0.6561; 0.1173 0.8996 0.6451; 0.7913 0.5500 0.6297; 0.3523 0.0742 0.6249; 0.7115 0.1913 0.6121; 0.0948 0.5945 0.5898; 0.4515 0.7227 0.5797; 0.0074 0.2474 0.5728; 0.6953 0.8924 0.5591; 0.4181 0.2674 0.5448; 0.0963 0.9173 0.5315; 0.6585 0.4403 0.5252; 0.0120 0.5631 0.5129; 0.3990 0.9616 0.4926; 0.7567 0.0894 0.4809; 0.3129 0.6146 0.4739; 0.9994 0.2598 0.4601; 0.7221 0.6338 0.4458; 0.4010 0.2843 0.4331; 0.9627 0.8072 0.4268; 0.3173 0.9304 0.4146; 0.7006 0.3311 0.3935; 0.0634 0.4549 0.3824; 0.6159 0.9833 0.3756; 0.3065 0.6254 0.3621; 0.0271 0.0031 0.3477; 0.7091 0.6525 0.3344; 0.2671 0.1764 0.3276; 0.6230 0.2874 0.3154; 0.0154 0.6945 0.2957; 0.3678 0.8292 0.2850; 0.9196 0.3551 0.2787; 0.6014 0.9960 0.2551; 0.3335 0.3568 0.2449; 0.0256 0.0294 0.2350; 0.5661 0.5389 0.2319; 0.9414 0.6683 0.2180", "Sm": "0.1928 0.8325 0.7656; 0.7044 0.3039 0.7603", "Zr": "0.1575 0.3877 0.7466; 0.7098 0.8444 0.7348; 0.0359 0.6605 0.6515; 0.9868 0.2129 0.6409; 0.3367 0.0307 0.5552; 0.2970 0.5806 0.5409; 0.6421 0.3967 0.4562; 0.5994 0.9465 0.4429; 0.9461 0.7661 0.3577; 0.9030 0.3180 0.3445; 0.2444 0.1329 0.2626; 0.1959 0.6833 0.2449", "Hf": "0.5093 0.2164 0.6620; 0.4673 0.7657 0.6490; 0.8111 0.5822 0.5628; 0.7713 0.1321 0.5495; 0.1171 0.9498 0.4642; 0.0750 0.5002 0.4509; 0.4205 0.3167 0.3663; 0.3838 0.8626 0.3517; 0.7321 0.6826 0.2632; 0.6847 0.2411 0.2543"}}, "notes_on_the_results": {"doubts": ["With the dopants in the second layer, the O vacancy has ended at or partly at the top face, so the values there include its own segregation."]}, "run_times": ["a crystal's r²SCAN+rVV10 relaxation in VASP, with steps from PET-MAD, 2 runs (12 atoms): 255 to 473 s each on 16 vCPUs (AMD EPYC).", "a search of the faces with the learned potential PET-MAD, 2 runs (72 atoms): 281 to 416 s each on 16 vCPUs (AMD EPYC, Intel Xeon).", "a film's r²SCAN+rVV10 relaxation in VASP, with steps from PET-MAD, 15 runs (71 to 72 atoms): 819 to 2,470 s each on 16 vCPUs (AMD EPYC, Intel Xeon).", "a search of the dopants' sites with the learned potential PET-MAD, 12 runs (71 atoms): 254 to 501 s each on 32 vCPUs (AMD EPYC, Intel Xeon).", "a search of the dopants' sites with the learned potential PET-MAD, 5 runs (71 atoms): 24 to 109 s each on 8 vCPUs (AMD EPYC, Intel Xeon).", "a film's single points in VASP, in r²SCAN+rVV10, r²SCAN, PBEsol and the LDA, with Bader's charges by critic2, 4 runs (71 to 72 atoms): 1,475 to 2,171 s each on 16 vCPUs (AMD EPYC, Intel Xeon).", "a film's one-shot HSE06 single point in VASP, after one in r²SCAN+rVV10, 4 runs (71 to 72 atoms): 952 to 1,581 s each on 32 vCPUs (AMD EPYC).", "a crystal's single points in VASP, in r²SCAN+rVV10, r²SCAN, PBEsol and the LDA, with Bader's charges by critic2 (12 atoms): 233 s on 8 vCPUs (AMD EPYC).", "a crystal's one-shot HSE06 single point in VASP, after one in r²SCAN+rVV10, 2 runs (12 atoms): 135 to 269 s each on 8 vCPUs (AMD EPYC).", "a crystal's r²SCAN+rVV10 relaxation in VASP, with steps from PET-MAD (40 atoms): 1,708 s on 32 vCPUs (AMD EPYC).", "a crystal's single points in VASP, in r²SCAN+rVV10, r²SCAN, PBEsol and the LDA, with Bader's charges by critic2 (40 atoms): 703 s on 32 vCPUs (Intel Xeon).", "a crystal's one-shot HSE06 single point in VASP, after one in r²SCAN+rVV10 (40 atoms): 706 s on 16 vCPUs (Intel Xeon).", "a crystal's single points in VASP, in r²SCAN+rVV10, r²SCAN, PBEsol and the LDA, with Bader's charges by critic2 (12 atoms): 176 s on 16 vCPUs (AMD EPYC)."]}